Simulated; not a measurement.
{"formula": "Y3CoGa", "space_group": "C2/m", "property": "altermagnetism and spin splitting", "method": {"name": "r²SCAN", "program": "dft", "known_error": "Its classing of a given order agreed with a second analysis for all 137 antiferromagnets in our tests, so it is as sure as the calculated order and structure."}, "notes": ["The remaining notes are on the crystal's structure and ground state.", "r²SCAN puts the magnetic metals Cr, Fe and Co too low in energy beside many of their compounds, so one that has been made can seem unstable, most of all where that element is among its competing phases.", "r²SCAN can give a metal moments that are too large, or that the real one lacks, and can choose the wrong order."], "values": {"is_altermagnet": false, "largest_spin_moment_within_a_sphere_μB": 1.14}, "structure": {"cell": {"a": 10.065, "b": 6.299, "c": 8.437, "beta": 114.98}, "sites": [["Y", "4i", 0.0087, 0, 0.2286], ["Y", "4i", 0.2997, 0, 0.6634], ["Y", "4i", 0.3128, 0, 0.1432], ["Co", "4g", 0, 0.3213, 0], ["Ga", "4h", 0, 0.2951, 0.5]], "relaxed_in": "r²SCAN", "starting_structure": "a calculated one from the Alexandria database"}, "ground_state": {"method": "r²SCAN", "program": "dft", "energy_above_hull_meV_per_atom": 93, "magnetic_order": "antiferromagnetic"}, "notes_on_the_results": {"notes": ["In the calculated order, spins are parallel out to 7.38 Å, and opposed in all of the Co–Co pairs at 7.84 Å and in all at 8.40 Å. The real crystal's pattern can be another.", "It isn't an altermagnet, since a translation takes one spin's atoms to the other's, which makes the two spins' bands the same at every k-point. None of the orders that were searched is one."]}}